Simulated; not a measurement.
{"defect": "interstitial H", "place": "4.9 Å into the 4H-SiC from interface 1, the Si face, (0001), of 4H-SiC under SiO₂", "stack": "SiO₂ on the polar faces of 4H-SiC (model 3)", "series": ["interstitial H in a stack of SiO₂ on the polar faces of 4H-SiC (model 3), by its depth at interface 1, the Si face, (0001), of 4H-SiC under SiO₂"], "model": "The clean cell has 280 atoms and is 11.1 × 11.1 Å in the plane. It repeats 15 Å of 4H-SiC and 12 Å of amorphous SiO₂, with no vacuum. In the plane the 4H-SiC has r²SCAN's lattice constant (a = 3.078 Å). The film is one small, fully bonded network of about 2.2 g/cm³, which stands in for the glass. Interface 1 has 11 Si–O bonds to the film, with one C adatom on a hollow between three Si (the H3 site). Interface 2 has six C–Si and three C–O bonds to the film. The cell is one of 48 networks that were annealed by switching bonds under a model of springs, with eight H atoms on chosen sorts of site. The learned potential PET-MAD relaxed the lowest, and r²SCAN chose among eight for a low energy, a clean gap, a small field in the channel and a usual density. The cell was aged until 47 anneals and pushes with PET-MAD proposed nothing that r²SCAN put 0.01 eV lower. r²SCAN then relaxed its atoms and its period. A real interface has many local structures, and this is only one.", "method": "Plane-wave PAW DFT in our DFT code, with waves that fade out about a cutoff of 510 eV and end at 561, the one k-point (¼, ¼, ¼) and 0.01 eV of Gaussian smearing. The meta-GGA r²SCAN and the screened hybrid HSE06 each relaxed all the atoms, at a fixed lattice. The learned potential PET-MAD, which knows no charge, relaxed 64 starts near this site and proposed 25 forms. Rough neutral single points, and then the relaxed states' orbitals, suggested which charges could be stable with the Fermi level between about -0.2 and 3.4 eV on HSE06's scale below. No charge past ±4 was tried, nor past ±2 in a cell that differs from the clean one only by an O atom or an added H. r²SCAN relaxed the likeliest forms, and some that were built by rule, with the charge +1, 0 or −1. In each charge that it held, it also relaxed any new form among the lowest two that another learned potential found from those forms and 32 or more distortions. That search had two rounds, whose starts and forms are counted together, repeats included. The second had more and other distortions, and handed up to twice as many forms to r²SCAN. HSE06 relaxed the lowest of them and further starts, with the charge +1, 0 or −1. Each charge's lowest state was then solved again, in every functional, with a free spin and a search for lower electronic states. A charge counts only if it stays at the defect. Its periodic images are removed by this study's own solution of Komsa and Pasquarello's model, with a Gaussian charge and a fitted dipole between layers of calculated permittivity, lined up at the far atoms. As a check, HSE06 relaxed each state again in a cell of twice the area, without that search. A layer's band edges are calculated apart, in the same functional on a k-mesh, and lined up by the potential at its inner atoms. They are the bulk material's, and lack a thin layer's confinement, though a monolayer's are those of the lone sheet. A crystal's have r²SCAN's shift from spin–orbit coupling, which nothing else has, and a glass's lie in the tails of its bands. No energy has vibrations or temperature.", "known_errors": "Against 10 measured levels of dangling bonds at Si and SiC under SiO₂, HSE06 was 0.58 eV off on average (28% of the gap). That failed our check, as it did no better between like cases than predicting no change. On Si its +1/0 levels were on average 0.31 eV too low (28%), and its 0/−1 levels 0.13 eV too high (12%). On SiC those of a C adatom over a second-layer C, which may not be the measured centre, were 2.01 eV too high (62%). On the hollow site, which was tried afterwards, its +1/0 level was 0.43 eV too low (13%), and its 0/−1 level 0.92 eV too high (28%). Against 46 measured levels of main-group defects in bulk crystals, placed in the middle of such stacks' channels, HSE06 gave a value for 43, and was 0.13 eV off on average (7% of the gap). That missed our marks, but beat predicting no change between like cases. Against 24 measured levels of transition metals placed likewise, HSE06 was 0.18 eV off on average (13% of the gap). That passed our check. Against 9 measured levels in insulators, which are less surely assigned, HSE06 gave a value for 7, and was 0.54 eV off on average (8% of the insulator's calculated gap), mostly too low. That missed our marks, but beat predicting no change between like cases. Against 36 measured valence offsets at insulators, HSE06 was 0.73 eV off on average (36% of their size), mostly too low. That missed our marks, but beat predicting no change between like cases. HSE06's isotropic hyperfine couplings were a median of 22% from 9 measured ones. That missed our marks, but beat predicting no change between like cases. This stack's HSE06 barrier for holes from 4H-SiC into amorphous SiO₂, at its (0001) face, is 0.30 eV (11%) under the median of 4 laboratories' measurements, which span 1.1 eV. This stack's HSE06 barrier for electrons from the valence edge of 4H-SiC into amorphous SiO₂, at its (0001) face, is 1.05 eV (18%) under one laboratory's measurement. A 4×4 k-mesh moved r²SCAN's formation energies of seven defects by up to 0.03 eV (about 1%) in a stack on Si that is 12 Å wide, and a Si vacancy's by 0.18 eV (about 5%) in one of 11 Å. The search for forms had one round unless the method says two, and it can miss a lower one, above all in a glass. After one round, a harder search put some charge over 0.1 eV lower in r²SCAN in 18 of 70 random defects, by 0.55 eV on average (19% of those formation energies) and up to 1.3. After two, a third round did so in 8 of 50 others, by 0.47 eV on average (23% of those formation energies) and up to 1.0. A state with fewer than two unpaired electrons had our DFT code's light search for lower electronic states, and its standard one lowered none of 180 such states. In 139 defects, VASP's r²SCAN levels on the same structures differed by 0.02 eV on average (0.8% of the first layer's HSE06 gap).", "notes": ["In charge 0 the atoms ended in different forms in HSE06 and r²SCAN, so part of their difference is one of structure."], "conventions": "Edges, levels and orbitals count from each functional's own valence edge of 4H-SiC, where that layer comes nearest to the defect. A formation energy has the Fermi level there, and exchanges atoms with H₂ molecules. Atoms keep their numbers in the clean stack. The near atoms' places count from the defect's centre, with z across the layers. Each is at its periodic image nearest that, so a bond may cross the cell's edge. An IAO charge is an atom's charge in our DFT code's intrinsic atomic orbitals. A distortion includes any shift of whole layers against each other, which so small a cell can exaggerate.", "band_edges_eV": {"HSE06": {"4H-SiC": {"valence": 0.0, "conduction": 3.13}, "amorphous SiO₂": {"valence": -2.45, "conduction": 5.02}}, "HISS": {"4H-SiC": {"valence": 0.0, "conduction": 3.67}, "amorphous SiO₂": {"valence": -2.82, "conduction": 5.72}}, "TASK": {"4H-SiC": {"valence": 0.0, "conduction": 2.96}, "amorphous SiO₂": {"valence": -2.23, "conduction": 6.27}}, "r²SCAN": {"4H-SiC": {"valence": 0.0, "conduction": 2.6}, "amorphous SiO₂": {"valence": -2.02, "conduction": 4.35}}, "G₀W₀ from HSE06, in the bulk crystal, on HSE06's scale, with no like correction to the defect's levels": {"known_error": "G₀W₀'s edges aren't shown to be better than the hybrids'. It has no vertex terms or vibrations, its gap of Si is 1.41 eV, or 26% over the 1.12 measured at room temperature, and a start from r²SCAN made seven crystals' gaps 6 to 15% narrower.", "4H-SiC": {"valence": -0.68, "conduction": 3.01}}}, "lowest held charges as the Fermi level rises through the gap of 4H-SiC": {"HSE06": ["+1", "−1"], "HISS": ["+1", "−1"], "TASK": ["+1", "−1"], "r²SCAN": ["+1", "−1"]}, "charge_transition_levels": [{"charges": "+1/0", "eV": {"HSE06": 2.43, "HISS": 2.84, "TASK": 2.3, "r²SCAN": 1.95}, "against 4H-SiC": {"in the gap": ["HSE06", "HISS", "TASK", "r²SCAN"]}, "in_HSE06": {"both_charges_can_be_the_lowest": false, "mass_weighted_distortion_angstrom_root_u": 2.2, "note": "The two charges differ in their bonds, so the distortion and any relaxation energy include that rebonding, which may have a barrier.", "from the edges of 4H-SiC, eV": {"over_valence": 2.43, "under_conduction": 0.7}, "from the edges of amorphous SiO₂, eV": {"over_valence": 4.89, "under_conduction": 2.59}, "at the fixed atoms of charge 0": {"vertical_level_eV": -0.19, "relaxation_energy_eV": 2.62}, "eV in a cell of twice the area": 2.41}}, {"charges": "+1/−1", "eV": {"HSE06": 1.84, "HISS": 2.19, "TASK": 1.53, "r²SCAN": 1.43}, "against 4H-SiC": {"in the gap": ["HSE06", "HISS", "TASK", "r²SCAN"]}, "in_HSE06": {"both_charges_can_be_the_lowest": true, "mass_weighted_distortion_angstrom_root_u": 2.8, "note": "The two charges differ in their bonds, so the distortion and any relaxation energy include that rebonding, which may have a barrier.", "from the edges of 4H-SiC, eV": {"over_valence": 1.84, "under_conduction": 1.3}, "from the edges of amorphous SiO₂, eV": {"over_valence": 4.29, "under_conduction": 3.18}, "eV in a cell of twice the area": 1.81}}, {"charges": "0/−1", "eV": {"HSE06": 1.24, "HISS": 1.54, "TASK": 0.76, "r²SCAN": 0.91}, "against 4H-SiC": {"in the gap": ["HSE06", "HISS", "TASK", "r²SCAN"]}, "in_HSE06": {"both_charges_can_be_the_lowest": false, "mass_weighted_distortion_angstrom_root_u": 1.1, "from the edges of 4H-SiC, eV": {"over_valence": 1.24, "under_conduction": 1.9}, "from the edges of amorphous SiO₂, eV": {"over_valence": 3.69, "under_conduction": 3.78}, "at the fixed atoms of charge 0": {"vertical_level_eV": 2.0, "relaxation_energy_eV": 0.77}, "at the fixed atoms of charge −1": {"vertical_level_eV": 0.59, "relaxation_energy_eV": 0.65}, "eV in a cell of twice the area": 1.21}}], "U = E(q+1) + E(q−1) − 2E(q), in eV, by q": {"0": {"HSE06": -1.19, "HISS": -1.31, "TASK": -1.54, "r²SCAN": -1.04}}, "charge_states": [{"charge": "+1", "formation_energy_eV": {"HSE06": 0.54, "HISS": 0.3, "r²SCAN": 0.94}, "in_HSE06": {"net_spin_moment_mu_B": 0, "atoms": [{"atom": "H281", "bonds_angstrom": {"C128": 1.104, "Si113": 1.757}, "bond_angles_degrees": [102.9], "iao_charge": 0.21}], "new_bonds_angstrom": {"Si113–H281": 1.76, "C128–H281": 1.1}, "largest_move_of_a_host_atom_angstrom": {"within 5 Å": 0.24, "beyond": 0.06}, "included_correction_for_periodic_images_eV": 0.08, "near_atoms_angstrom": {"H281": [0.86, 0.22, 0.42], "Si109": [-1.29, 1.24, -0.81], "Si108": [-0.44, -1.73, -0.84], "C128": [1.61, 0.45, 1.2], "C123": [-0.44, -1.72, 1.07], "Si113": [1.74, 0.49, -1.07], "C124": [-1.28, 1.25, 1.12], "C93": [-1.7, -0.49, -1.47], "C96": [0.43, 1.72, -1.47], "C95": [1.28, -1.24, -1.5], "Si138": [-1.71, -0.48, 1.72], "Si140": [1.24, -1.34, 1.82], "Si141": [0.38, 1.79, 1.83], "Si116": [0.85, 3.45, -0.83], "Si119": [-3.41, -0.98, -0.87], "Si112": [2.54, -2.48, -0.86], "C134": [-3.4, -0.98, 1.01]}}, "change of HSE06's formation energy in a cell of twice the area, eV": 0.02, "higher_forms_without_the_electronic_search": {"HSE06": [{"eV_higher": 0.18, "net_spin_moment_mu_B": 0, "new_bonds_angstrom": {"C128–H281": 1.11, "Si141–H281": 1.72}}], "r²SCAN": [{"eV_higher": 0.11, "net_spin_moment_mu_B": 0, "new_bonds_angstrom": {"Si108–H281": 1.72, "C123–H281": 1.1}, "broken_bonds_angstrom": {"Si108–C123": 2.33}}, {"eV_higher": 0.19, "net_spin_moment_mu_B": 0, "new_bonds_angstrom": {"C128–H281": 1.11, "Si141–H281": 1.7}}, {"eV_higher": 0.4, "net_spin_moment_mu_B": 0, "new_bonds_angstrom": {"C95–H281": 1.11, "Si108–H281": 1.75, "Si113–H281": 1.78}}]}}, {"charge": "0", "formation_energy_eV": {"HSE06": 2.97, "HISS": 3.14, "r²SCAN": 2.89}, "in_HSE06": {"net_spin_moment_mu_B": 1, "atoms": [{"atom": "H281", "bonds_angstrom": {}, "iao_charge": 0.01}], "largest_move_of_a_host_atom_angstrom": {"within 5 Å": 0.03, "beyond": 0.02}, "hirshfeld_spins": {"H281": 0.27, "Si109": 0.06, "Si113": 0.06, "Si108": 0.06}, "hyperfine_couplings_MHz": [{"atom": "H281", "isotope": "H-1", "isotropic": 1048.3, "principal_values": [1046.9, 1048.7, 1049.4]}, {"atom": "Si113", "isotope": "Si-29", "isotropic": -31.8, "principal_values": [-32.9, -32.1, -30.4]}, {"atom": "C128", "isotope": "C-13", "isotropic": 20.8, "principal_values": [15.3, 15.4, 31.8]}, {"atom": "C123", "isotope": "C-13", "isotropic": 21.7, "principal_values": [16.7, 16.7, 31.8]}], "localised_orbitals": [{"eV": -0.07, "spin": "up", "filling": 1.0, "share_on_the_near_atoms": 0.65, "largest_shares": {"H281": 0.27, "C128": 0.06, "C123": 0.06, "C124": 0.04}}, {"eV": 1.92, "spin": "down", "filling": 0.0, "share_on_the_near_atoms": 0.72, "largest_shares": {"H281": 0.35}}], "included_correction_for_periodic_images_eV": 0.0, "near_atoms_angstrom": {"H281": [0.0, 0.0, 0.0], "Si113": [1.68, 0.47, -0.84], "Si109": [-1.27, 1.22, -0.81], "Si108": [-0.43, -1.71, -0.84], "C128": [1.69, 0.47, 1.09], "C123": [-0.44, -1.73, 1.07], "C124": [-1.28, 1.25, 1.12], "C96": [0.43, 1.73, -1.47], "C93": [-1.72, -0.49, -1.49], "C95": [1.28, -1.25, -1.5], "Si138": [-1.71, -0.48, 1.72], "Si140": [1.26, -1.27, 1.73], "Si141": [0.44, 1.74, 1.75], "Si116": [0.84, 3.45, -0.84], "Si112": [2.54, -2.48, -0.87], "Si119": [-3.42, -0.98, -0.88], "C134": [-3.4, -0.98, 1.01]}}, "change of HSE06's formation energy in a cell of twice the area, eV": 0.0, "higher_forms_without_the_electronic_search": {"r²SCAN": [{"eV_higher": 0.06, "net_spin_moment_mu_B": 1}]}}, {"charge": "−1", "formation_energy_eV": {"HSE06": 4.21, "HISS": 4.67, "r²SCAN": 3.8}, "in_HSE06": {"net_spin_moment_mu_B": 0, "atoms": [{"atom": "H281", "bonds_angstrom": {"Si109": 1.744, "Si113": 1.769, "Si108": 1.778}, "bond_angles_degrees": [108.4, 109.7, 109.8], "iao_charge": -0.3}], "new_bonds_angstrom": {"Si108–H281": 1.78, "Si109–H281": 1.74, "Si113–H281": 1.77}, "largest_move_of_a_host_atom_angstrom": {"within 5 Å": 0.12, "beyond": 0.02}, "localised_orbitals": [{"eV": 0.79, "spin": "both", "filling": 1.0, "share_on_the_near_atoms": 0.69, "largest_shares": {"H281": 0.28, "C96": 0.06, "C93": 0.06, "C95": 0.05}}], "included_correction_for_periodic_images_eV": 0.08, "near_atoms_angstrom": {"H281": [-0.02, 0.01, -0.21], "Si113": [1.58, 0.45, -0.8], "Si109": [-1.2, 1.15, -0.78], "Si108": [-0.42, -1.62, -0.82], "C128": [1.7, 0.48, 1.11], "C123": [-0.45, -1.74, 1.09], "C124": [-1.29, 1.26, 1.14], "C96": [0.43, 1.77, -1.5], "C95": [1.3, -1.27, -1.53], "C93": [-1.76, -0.5, -1.53], "Si138": [-1.7, -0.48, 1.71], "Si140": [1.25, -1.26, 1.72], "Si141": [0.43, 1.73, 1.74], "Si116": [0.84, 3.45, -0.85], "Si112": [2.54, -2.48, -0.88], "C134": [-3.4, -0.98, 1.0], "Si119": [-3.43, -0.99, -0.89]}}, "change of HSE06's formation energy in a cell of twice the area, eV": -0.03, "higher_forms_without_the_electronic_search": {"r²SCAN": [{"eV_higher": 1.45, "net_spin_moment_mu_B": 0, "new_bonds_angstrom": {"C124–H281": 1.09}, "broken_bonds_angstrom": {"Si109–C124": 3.0}}, {"eV_higher": 1.49, "net_spin_moment_mu_B": 0, "new_bonds_angstrom": {"C128–H281": 1.09}, "broken_bonds_angstrom": {"Si113–C128": 2.97}}, {"eV_higher": 1.53, "net_spin_moment_mu_B": 0, "new_bonds_angstrom": {"C128–H281": 1.09}, "broken_bonds_angstrom": {"C128–Si141": 2.96}}]}}], "agreement_of_the_functionals": {"formation_energies_of_one_sign": "3 of 3"}, "run_times": ["r²SCAN relaxation in our DFT code, 22 runs (280 to 281 atoms): 40 to 646 s each on 16 vCPUs (AMD EPYC, Intel Xeon).", "search of the defect's forms with the learned potential PET-MAD, 2 runs (281 atoms): 637 to 803 s each on 16 vCPUs (AMD EPYC).", "r²SCAN single point with a search for lower states in our DFT code, 4 runs (280 to 281 atoms): 90 to 359 s each on 16 vCPUs (AMD EPYC, Intel Xeon).", "r²SCAN rough single points on the proposed forms in our DFT code, 5 runs (281 atoms): 59 to 217 s each on 16 vCPUs (AMD EPYC, Intel Xeon).", "relaxations with a learned potential, and not DFT, 6 runs (281 atoms): 8 to 18 s each on one shared H100.", "HSE06 relaxation in our DFT code, 6 runs (280 to 281 atoms): 263 to 1,225 s each on 16 vCPUs (AMD EPYC, Intel Xeon).", "HSE06 single point with a search for lower states in our DFT code (280 atoms): 31 s on one H200.", "HSE06 single point with a search for lower states in our DFT code, 6 runs (281 atoms): 446 to 1,235 s each on 32 vCPUs (AMD EPYC, AMD EPYC 9755, Intel Xeon).", "HISS single point with a search for lower states in our DFT code, 3 runs (281 atoms): 772 to 782 s each on 32 vCPUs (AMD EPYC 9755).", "HISS single point with a search for lower states in our DFT code (280 atoms): 70 s on one H200.", "TASK single point with a search for lower states in our DFT code, 4 runs (280 to 281 atoms): 89 to 211 s each on 16 vCPUs (AMD EPYC, AMD EPYC 9755).", "HSE06 relaxation in our DFT code (560 atoms): 70 s on one H200.", "HSE06 relaxation in our DFT code, 3 runs (561 atoms): 27 to 49 s each on one H100."]}